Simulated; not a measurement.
{"formula": "C15H22O2", "space_group": "C2", "property": "electric field gradients and quadrupole couplings", "method": {"name": "r²SCAN+rVV10", "program": "dft", "known_error": "In our tests on 74 crystals, 83 quadrupole couplings of various elements lay typically 10% from the measured ones, and within 25% four times in five, though small ones can be far off."}, "notes": ["The gradients are for atoms at rest. Vzz is the tensor's principal value of largest size. A coupling is the size of eQVzz/h, for the isotope's tabulated quadrupole moment Q (Stone, IAEA, INDC(NDS)-0833, 2021). A site's number counts its element's sites in the structure's order.", "Our tests had no ²H. Where water or a CH₃, NH₃ or NH₄ group turns, a measured coupling is an average, and can be far smaller.", "The remaining notes are on the crystal's structure and ground state.", "In a crystal of molecules, the gap in r²SCAN+rVV10 was typically 35 to 45% narrower than by G₀W₀ in our tests."], "caution": "Some of these results are doubtful; see the notes after them.", "structure": {"cell": {"a": 18.159, "b": 9.174, "c": 7.635, "beta": 98.97}, "sites": [["C", "4c", 0.018, 0, 0.2308], ["C", "4c", 0.034, 0.7507, 0.7257], ["C", "4c", 0.0373, 0.9133, 0.7297], ["C", "4c", 0.0718, 0.4409, 0.1721], ["C", "4c", 0.0896, 0.9514, 0.1862], ["C", "4c", 0.1085, 0.9785, 0.6934], ["C", "4c", 0.1104, 0.3965, 0.4957], ["C", "4c", 0.1241, 0.4547, 0.3415], ["C", "4c", 0.1436, 0.0724, 0.1605], ["C", "4c", 0.1626, 0.4037, 0.661], ["C", "4c", 0.1945, 0.5366, 0.3335], ["C", "4c", 0.2243, 0.0265, 0.1599], ["C", "4c", 0.2302, 0.5942, 0.5133], ["C", "4c", 0.2334, 0.6512, 0.911], ["C", "4c", 0.238, 0.4757, 0.6558], ["H", "4c", 0.0095, 0.1173, 0.2322], ["H", "4c", 0.0211, 0.7105, 0.3296], ["H", "4c", 0.0209, 0.3821, 0.187], ["H", "4c", 0.0461, 0.7097, 0.8619], ["H", "4c", 0.0572, 0.5499, 0.12], ["H", "4c", 0.0757, 0.7059, 0.6523], ["H", "4c", 0.059, 0.3375, 0.5019], ["H", "4c", 0.0994, 0.3873, 0.0717], ["H", "4c", 0.1085, 0.0973, 0.6963], ["H", "4c", 0.1211, 0.9403, 0.5653], ["H", "4c", 0.1216, 0.1232, 0.0325], ["H", "4c", 0.1539, 0.9389, 0.7939], ["H", "4c", 0.1395, 0.1585, 0.258], ["H", "4c", 0.1827, 0.6257, 0.2385], ["H", "4c", 0.1754, 0.6223, 0.9158], ["H", "4c", 0.1952, 0.6826, 0.5512], ["H", "4c", 0.2244, 0.9327, 0.0717], ["H", "4c", 0.2328, 0.4629, 0.2782], ["H", "4c", 0.2155, 0.1421, 0.4968], ["H", "4c", 0.2276, 0.8875, 0.3868], ["H", "4c", 0.2339, 0.7485, 0.8285], ["H", "4c", 0.2401, 0.1821, 0.9562], ["O", "4c", 0.1056, 0.8229, 0.166], ["O", "4c", 0.147, 0.3481, 0.7972]], "relaxed_in": "r²SCAN+rVV10", "starting_structure": "a measured one from the Crystallography Open Database"}, "values": {"sites": {"C1": {"Vzz_1e21_V_per_m2": 1.43, "asymmetry": 0.66}, "C2": {"Vzz_1e21_V_per_m2": 0.8, "asymmetry": 0.64}, "C3": {"Vzz_1e21_V_per_m2": 4.54, "asymmetry": 0.28}, "C4": {"Vzz_1e21_V_per_m2": 0.74, "asymmetry": 0.2}, "C5": {"Vzz_1e21_V_per_m2": 4.97, "asymmetry": 0.21}, "C6": {"Vzz_1e21_V_per_m2": -0.65, "asymmetry": 0.72}, "C7": {"Vzz_1e21_V_per_m2": 1.68, "asymmetry": 0.78}, "C8": {"Vzz_1e21_V_per_m2": 4.82, "asymmetry": 0.24}, "C9": {"Vzz_1e21_V_per_m2": 0.27, "asymmetry": 0.6}, "C10": {"Vzz_1e21_V_per_m2": 4.98, "asymmetry": 0.19}, "C11": {"Vzz_1e21_V_per_m2": -0.88, "asymmetry": 0.31}, "C12": {"Vzz_1e21_V_per_m2": -0.94, "asymmetry": 0.53}, "C13": {"Vzz_1e21_V_per_m2": -0.5, "asymmetry": 0.82}, "C14": {"Vzz_1e21_V_per_m2": 0.56, "asymmetry": 0.84}, "C15": {"Vzz_1e21_V_per_m2": -0.29, "asymmetry": 0.87}, "H1": {"Vzz_1e21_V_per_m2": 2.85, "asymmetry": 0.1, "isotope": "2H", "quadrupole_coupling_size_MHz": 0.197, "highest_NQR_line_MHz": 0.153}, "H2": {"Vzz_1e21_V_per_m2": 2.84, "asymmetry": 0.04, "isotope": "2H", "quadrupole_coupling_size_MHz": 0.196, "highest_NQR_line_MHz": 0.149}, "H3": {"Vzz_1e21_V_per_m2": 2.78, "asymmetry": 0.04, "isotope": "2H", "quadrupole_coupling_size_MHz": 0.192, "highest_NQR_line_MHz": 0.146}, "H4": {"Vzz_1e21_V_per_m2": 2.76, "asymmetry": 0.02, "isotope": "2H", "quadrupole_coupling_size_MHz": 0.191, "highest_NQR_line_MHz": 0.144}, "H5": {"Vzz_1e21_V_per_m2": 2.74, "asymmetry": 0.03, "isotope": "2H", "quadrupole_coupling_size_MHz": 0.189, "highest_NQR_line_MHz": 0.144}, "H6": {"Vzz_1e21_V_per_m2": 2.81, "asymmetry": 0.04, "isotope": "2H", "quadrupole_coupling_size_MHz": 0.194, "highest_NQR_line_MHz": 0.147}, "H7": {"Vzz_1e21_V_per_m2": 2.9, "asymmetry": 0.07, "isotope": "2H", "quadrupole_coupling_size_MHz": 0.201, "highest_NQR_line_MHz": 0.154}, "H8": {"Vzz_1e21_V_per_m2": 2.66, "asymmetry": 0.03, "isotope": "2H", "quadrupole_coupling_size_MHz": 0.184, "highest_NQR_line_MHz": 0.139}, "H9": {"Vzz_1e21_V_per_m2": 2.72, "asymmetry": 0.04, "isotope": "2H", "quadrupole_coupling_size_MHz": 0.188, "highest_NQR_line_MHz": 0.143}, "H10": {"Vzz_1e21_V_per_m2": 2.77, "asymmetry": 0.03, "isotope": "2H", "quadrupole_coupling_size_MHz": 0.192, "highest_NQR_line_MHz": 0.145}, "H11": {"Vzz_1e21_V_per_m2": 2.65, "asymmetry": 0.03, "isotope": "2H", "quadrupole_coupling_size_MHz": 0.183, "highest_NQR_line_MHz": 0.139}, "H12": {"Vzz_1e21_V_per_m2": 2.75, "asymmetry": 0.02, "isotope": "2H", "quadrupole_coupling_size_MHz": 0.19, "highest_NQR_line_MHz": 0.144}, "H13": {"Vzz_1e21_V_per_m2": 2.7, "asymmetry": 0.05, "isotope": "2H", "quadrupole_coupling_size_MHz": 0.187, "highest_NQR_line_MHz": 0.142}, "H14": {"Vzz_1e21_V_per_m2": 2.65, "asymmetry": 0.05, "isotope": "2H", "quadrupole_coupling_size_MHz": 0.183, "highest_NQR_line_MHz": 0.14}, "H15": {"Vzz_1e21_V_per_m2": 2.82, "asymmetry": 0.01, "isotope": "2H", "quadrupole_coupling_size_MHz": 0.195, "highest_NQR_line_MHz": 0.147}, "H16": {"Vzz_1e21_V_per_m2": 2.72, "asymmetry": 0.02, "isotope": "2H", "quadrupole_coupling_size_MHz": 0.188, "highest_NQR_line_MHz": 0.142}, "H17": {"Vzz_1e21_V_per_m2": 2.71, "asymmetry": 0.03, "isotope": "2H", "quadrupole_coupling_size_MHz": 0.187, "highest_NQR_line_MHz": 0.142}, "H18": {"Vzz_1e21_V_per_m2": 2.71, "asymmetry": 0.03, "isotope": "2H", "quadrupole_coupling_size_MHz": 0.188, "highest_NQR_line_MHz": 0.142}, "H19": {"Vzz_1e21_V_per_m2": 2.75, "asymmetry": 0.02, "isotope": "2H", "quadrupole_coupling_size_MHz": 0.19, "highest_NQR_line_MHz": 0.144}, "H20": {"Vzz_1e21_V_per_m2": 2.61, "asymmetry": 0.01, "isotope": "2H", "quadrupole_coupling_size_MHz": 0.181, "highest_NQR_line_MHz": 0.136}, "H21": {"Vzz_1e21_V_per_m2": 2.83, "asymmetry": 0.03, "isotope": "2H", "quadrupole_coupling_size_MHz": 0.196, "highest_NQR_line_MHz": 0.148}, "H22": {"Vzz_1e21_V_per_m2": 2.78, "asymmetry": 0.03, "isotope": "2H", "quadrupole_coupling_size_MHz": 0.192, "highest_NQR_line_MHz": 0.146}, "O1": {"Vzz_1e21_V_per_m2": -17.8, "asymmetry": 0.19, "Vzz_axis": "at 89° to its shortest bond (to C)", "isotope": "17O", "quadrupole_coupling_size_MHz": 11.0, "highest_NQR_line_MHz": 3.28}, "O2": {"Vzz_1e21_V_per_m2": -17.7, "asymmetry": 0.2, "Vzz_axis": "at 89° to its shortest bond (to C)", "isotope": "17O", "quadrupole_coupling_size_MHz": 11.0, "highest_NQR_line_MHz": 3.26}}}, "ground_state": {"method": "r²SCAN+rVV10", "program": "dft", "energy_above_hull_meV_per_atom": 124, "magnetic_order": "none"}, "notes_on_the_results": {"notes": ["By Löwdin's projections, O1's p orbital along the axis of Vzz holds 1.86 electrons, and the two across it 1.45 each on average; O2's p orbital along the axis of Vzz holds 1.86 electrons, and the two across it 1.45 each on average. These counts move charge from anions to cations, so they compare only between sites with like neighbours, and to about 0.03 electron. In our tests such counts followed large changes of a gradient, but not always those of about 10%.", "Where the asymmetry is near 1, Vzz's sign and axis say little.", "The remaining notes are on the crystal's structure and ground state.", "Its volume ends 10% smaller than in the measured structure from which it began. The calculation leaves out thermal and zero-point expansion."]}, "run_times": {"this_property": ["r²SCAN+rVV10 single point with electric field gradients (78 atoms, 64 k-points): 26 s on 16 vCPUs (Intel Xeon).", "r²SCAN+rVV10 single point (78 atoms, 64 k-points): 68 s on 16 vCPUs (Intel Xeon).", "Together these used 25 vCPU-minutes."]}}